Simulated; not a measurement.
{"formula": "BiNiTeO6", "space_group": "P-31c", "property": "electric field gradients and quadrupole couplings", "method": {"name": "r²SCAN+U (U = 2.4 eV on Ni)", "program": "our DFT code", "known_error": "In our tests on 74 crystals, none a known magnet or with a U, 83 quadrupole couplings lay typically 10% from the measured ones, but small ones can be far off, and in four salts with nearly degenerate d orbitals Fe's Mössbauer splittings were mostly 1.6 to 3 times too large."}, "notes": ["The gradients are for atoms at rest. Vzz is the tensor's principal value of largest size. A coupling is the size of eQVzz/h, for the isotope's tabulated quadrupole moment Q (Stone, IAEA, INDC(NDS)-0833, 2021, and for Bi arXiv:2503.19488). The gradients are calculated with harder PAW data than usual, which can change the gradients at elements other than Bi by about a tenth.", "Spin–orbit coupling is left out, which can move the gradients at and beside Bi and Te. In our tests it moved some heavy elements' by next to nothing, and Bi's in Bi₂Se₃ by over half.", "The gradient at Ni is less sure than the known error says. In our repeats of gradients over 0.3 × 10²¹ V/m² that passed our other checks, our DFT code's and VASP's sizes differed by over a quarter at 17 of 48 sites of Ni and 12 of 44 of Ir, against 4% of all others.", "The gradients are those of the magnetic state, whose order, uneven filling of the orbitals or slight distortion can give a site a gradient or an asymmetry that the structure's symmetry forbids. Where it makes a site's atoms differ, the largest is given. An NQR line leaves out the hyperfine field of that order, which would split it.", "The remaining notes are on the crystal's structure and ground state.", "r²SCAN+U can choose the wrong magnetic order, or give one to a crystal that really has none."], "caution": "Some of these results are doubtful; see the notes after them.", "values": {"sites": {"Bi": {"Vzz_1e21_V_per_m2": -9.78, "asymmetry": 0.0, "Vzz_axis": "along c", "isotope": "209Bi", "quadrupole_coupling_size_MHz": 99.8, "highest_NQR_line_MHz": 16.6}, "Ni": {"Vzz_1e21_V_per_m2": -0.08, "asymmetry": 0.0, "isotope": "61Ni", "quadrupole_coupling_size_MHz": 0.329, "highest_NQR_line_MHz": 0.164}, "Te": {"Vzz_1e21_V_per_m2": 2.8, "asymmetry": 0.0}, "O": {"Vzz_1e21_V_per_m2": -11.5, "asymmetry": 0.6, "isotope": "17O", "quadrupole_coupling_size_MHz": 7.11, "highest_NQR_line_MHz": 2.01}}}, "structure": {"cell": {"a": 5.146, "c": 9.828}, "sites": [["Bi", "2b", 0, 0, 0], ["Ni", "2c", "1/3", "2/3", 0.25], ["Te", "2d", "2/3", "1/3", 0.25], ["O", "12i", 0.0077, 0.3698, 0.6408]], "relaxed_in": "r²SCAN+U (U = 2.4 eV on Ni)", "starting_structure": "a calculated one from the Alexandria database"}, "ground_state": {"method": "r²SCAN+U", "program": "our DFT code", "energy_above_hull_meV_per_atom": 8, "magnetic_order": "ferromagnetic"}, "notes_on_the_results": {"notes": ["By Löwdin's projections, Bi's p orbital along the axis of Vzz holds 0.51 electrons, and the two across it 0.47 each on average. These counts move charge from anions to cations, so they compare only between sites with like neighbours, and to about 0.03 electron. In our tests an imbalance of under 0.2 electron followed the gradient poorly.", "At Ni, Te and O, a coarser mesh of k-points may change the gradient by up to a quarter, or by 0.04 × 10²¹ V/m² where it is small.", "The remaining notes are on the crystal's structure and ground state.", "The electrons with a U may settle in several states, and this is the lowest that a search found in this cell.", "The crystal comes out as a metal with its U, which suits insulators: a U favours moments, and an order of charges or orbitals that would open a gap can be missed."]}, "run_times": {"this_property": ["Our DFT code, r²SCAN+U single point with electric field gradients, 2 runs (18 atoms, spin-polarised, 800 eV cutoff): 71 s (500 k-points) and 2.4 min (1,183 k-points) on 16 vCPUs (AMD EPYC).", "Our DFT code, r²SCAN+U single point (18 atoms, 600 k-points, spin-polarised): 57 s on 16 vCPUs (AMD EPYC).", "Together these used 72 vCPU-minutes."]}}